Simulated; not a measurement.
{"formula": "Ca3CeTi4O12", "space_group": "Pm", "property": "relaxed structure and formation energy", "method": {"name": "r²SCAN+U (U = 1 eV on Ce and 1.4 eV on Ti)", "program": "dft", "known_error": "On oxides and halides of Ce and uranium in our tests, it missed measured formation enthalpies by 0.04 eV per atom on average."}, "notes": ["A learned potential took the relaxation's first steps, and DFT finished it. No distortion of lower symmetry was looked for, except any that an order of spins or orbitals brings, so the crystal may be unstable against one.", "The hull is built from a list of measured and predicted phases of these elements, in the same method. Most of those were relaxed by a learned potential and then loosely by DFT, which in a few left the potential's cell as it was.", "The energies of the metals with a U, and of O₂, F₂ and Cl₂, each have a shift that is fitted to measured formation enthalpies.", "The states at the Fermi level are averaged over about 0.1 eV.", "A label such as Ca1 counts that element's sites, in the structure's order.", "The formation energy is relative to fcc Ca, Ce's fitted energy, Ti's fitted energy and O₂'s fitted energy.", "Our list of phases has no other structure of this formula, so none was compared.", "The electrons with a U may settle in several states, and this is the lowest that a search found in this cell. The moment on Ce is the spin alone, without the orbital moment, which opposes the spin and is usually larger.", "r²SCAN+U can choose the wrong magnetic order, or give one to a crystal that really has none."], "caution": "Some of these results are doubtful; see the notes after them.", "values": {"formation_energy_eV_per_atom": -3.487, "energy_above_hull_meV_per_atom": 0, "band_gap_eV": 0.0, "states_at_fermi_level_per_eV_per_atom": 0.15, "unenhanced_sommerfeld_coefficient_mJ_per_K2_per_mol_of_atoms": 0.36, "density_g_per_cm3": 4.67, "volume_Å3_per_atom": 11.45, "magnetic_order": "ferrimagnetic", "kind_of_order_is_decided_in_this_method": true, "net_moment_μB_per_formula_unit": 0.0, "dimensions_of_bonding": 3, "is_polar": true, "nearest_neighbours_Å": {"Ti–O": 1.94, "Ca–O": 2.35, "Ce–O": 2.39}, "neighbours": {"Ca1": "10 O (8 at 2.36 to 2.66 and 2 at 3.11 Å) [2 more O at 3.33 Å]", "Ca2 and Ca3": "8 O at 2.35 to 2.73 Å [2 more O at 3.09 to 3.14 Å]", "Ce": "10 O (8 at 2.39 to 2.66 and 2 at 3.04 to 3.07 Å) [2 more O at 3.30 Å]", "Ti1 and Ti2": "6 O at 1.94 to 2.00 Å [TiO₆ octahedron]", "O1": "2 Ti at 1.94 Å (153° apart) and 2 Ca at 2.36 and 2.43 Å", "O2": "2 Ti at 1.95 Å (154° apart) and 4 Ca (2 at 2.35 to 2.46 and 2 at 3.10 to 3.11 Å)", "O3": "2 Ti at 2.00 Å (156° apart), 1 Ca at 2.35 Å and 2 Ce at 2.52 and 3.04 Å", "O4": "2 Ti at 2.00 Å (157° apart), 1 Ce at 2.39 Å and 1 Ca at 2.43 Å", "O5 and O8": "2 Ti at 1.97 to 1.98 Å (155° apart), 2 Ca at 2.40 to 2.66 Å and 1 Ce at 2.41 to 2.66 Å", "O6": "2 Ti at 1.97 Å (155° apart) and 3 Ca (1 at 2.38, 1 at 2.59 and 1 at 2.71 Å)", "O7": "2 Ti at 1.99 Å (152° apart), 2 Ca at 2.38 and 2.73 Å and 1 Ce at 2.60 Å"}, "shortest_distances_of_other_pairs_Å": {"Ca–Ti": 3.14, "Ce–Ti": 3.2, "Ca–Ce": 3.78, "Ca–Ca": 3.78, "Ti–Ti": 3.78}, "lowest_mixture_of_other_formulas": [{"formula": "CaTiO3", "space_group": "Pnma", "share_of_atoms": 0.5, "formation_energy_eV_per_atom": -3.455, "structure_is_from": "the Materials Project"}, {"formula": "CaCeTi2O6", "space_group": "Pc", "share_of_atoms": 0.5, "formation_energy_eV_per_atom": -3.512, "structure_is_by_analogy": true}], "energy_above_that_mixture_meV_per_atom": -3}, "structure": {"cell": {"a": 5.416, "b": 7.705, "c": 5.488, "beta": 90.13}, "sites": [["Ca", "1a", 0, 0, 0], ["Ca", "1a", 0.4843, 0, 0.5053], ["Ca", "1b", 0.5013, 0.5, 0.5873], ["Ce", "1b", 0.9855, 0.5, 0.0837], ["Ti", "2c", 0.4916, 0.2453, 0.0447], ["Ti", "2c", 0.9931, 0.2461, 0.5446], ["O", "1a", 0.57, 0, 0.0709], ["O", "1a", 0.914, 0, 0.5604], ["O", "1b", 0.0701, 0.5, 0.5354], ["O", "1b", 0.4225, 0.5, 0.0225], ["O", "2c", 0.1979, 0.2127, 0.2516], ["O", "2c", 0.2822, 0.2081, 0.7563], ["O", "2c", 0.7023, 0.2944, 0.3332], ["O", "2c", 0.7825, 0.2858, 0.8346]], "relaxed_in": "r²SCAN+U (U = 1 eV on Ce and 1.4 eV on Ti)", "before_relaxation": {"source": "a guess, made by putting other elements into another crystal's structure, and relaxing or resizing it with learned potentials", "space_group": "Pm", "cell": {"a": 5.402, "b": 7.696, "c": 5.504, "beta": 90.17}, "sites": [["Ca", "1a", 0, 0, 0], ["Ca", "1a", 0.4827, 0, 0.5048], ["Ca", "1b", 0.4996, 0.5, 0.5874], ["Ce", "1b", 0.9836, 0.5, 0.0865], ["Ti", "2c", 0.4905, 0.2455, 0.0439], ["Ti", "2c", 0.9917, 0.2465, 0.5439], ["O", "1a", 0.5679, 0, 0.0696], ["O", "1a", 0.9147, 0, 0.5601], ["O", "1b", 0.0685, 0.5, 0.5343], ["O", "1b", 0.4211, 0.5, 0.0216], ["O", "2c", 0.1981, 0.213, 0.2521], ["O", "2c", 0.2815, 0.2087, 0.7555], ["O", "2c", 0.7014, 0.2936, 0.3322], ["O", "2c", 0.7814, 0.2862, 0.833]]}}, "notes_on_the_results": {"notes": ["Through its 10 O, Ca1 shares faces with 1 Ca and 4 Ti, edges with 2 Ca, 2 Ce and 4 Ti, and corners with 9 Ca. Through its 8 O, Ca2 shares faces with 1 Ca and 2 Ti, edges with 4 Ca and 4 Ti, and corners with 1 Ca, 4 Ce and 2 Ti. Through its 8 O, Ca3 shares faces with 1 Ce and 2 Ti, edges with 2 Ca, 2 Ce and 4 Ti, and corners with 4 Ca, 1 Ce and 2 Ti. Through its 10 O, Ce shares faces with 1 Ca and 4 Ti, edges with 4 Ca and 4 Ti, and corners with 5 Ca and 4 Ce. Through its 6 O, Ti1 shares faces with 3 Ca and 1 Ce, edges with 1 Ca and 1 Ce, and corners with 2 Ca and 6 Ti (Ti–O–Ti 152 to 157°). Through its 6 O, Ti2 shares faces with 1 Ca and 1 Ce, edges with 5 Ca and 1 Ce, and corners with 6 Ti (Ti–O–Ti 152 to 156°).", "The relaxed crystal is itself among the listed phases, one built by analogy with a form of Ca₃YTi₄O₁₂.", "Occupations of the f and d shells' natural orbitals, out of 1 for each spin, with U = 1 eV on Ce and 1.4 eV on Ti: Ce, majority 0.96, 0.03, 0.02 × 3, 0.01 × 2 and minority 0.03 × 2, 0.02, 0.01 × 4; Ti1, majority 0.29, 0.28 × 2, 0.24, 0.19 and minority 0.27 × 2, 0.16, 0.15 × 2; Ti2, majority 0.32, 0.28 × 2, 0.21, 0.19 and minority 0.27 × 2, 0.16, 0.15, 0.14.", "Its Fermi level lies about 1.0 eV above a gap of about 2.5 eV, with 2 electrons between them for every 20 atoms.", "The crystal comes out as a metal with its U, which suits insulators: a U favours moments, and an order of charges or orbitals that would open a gap can be missed."]}, "run_times": {"relaxation_and_ground_state": ["The learned potential PET-MAD, first guess at the structure, which DFT may not use (20 atoms): 13 s on 4 vCPUs (AMD EPYC).", "r²SCAN+U single point, 5 runs (20 atoms): from 45 s (24 k-points, spin-polarised, light settings) to 2.6 min (36 k-points, spin-polarised) on 4 vCPUs (Intel Xeon), summing to 7.8 min.", "r²SCAN+U single point, 42 runs (spin-polarised): from 37 s (40 atoms, 72 k-points, light settings) to 5.4 min (20 atoms, 392 k-points) on 16 vCPUs, summing to 82 min.", "r²SCAN+U search for the lowest filling of the orbitals, 2 runs (20 atoms, 12 k-points, spin-polarised, light settings): 53 to 54 s each on 4 vCPUs (Intel Xeon).", "r²SCAN+U relaxation (20 atoms, 180 k-points, spin-polarised, 7 steps): 11 min on 16 vCPUs (Intel Xeon).", "r²SCAN+U single point with band energies, 2 runs (20 atoms, 392 k-points, spin-polarised): 4.0 min (bands at 32 k-points) and 4.9 min (bands at 260 k-points) on 16 vCPUs (Intel Xeon).", "Together these used 28 vCPU-hours."]}}